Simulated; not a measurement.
{"material": "amorphous SiO₂/largely crystalline HfO₂ with an oxide layer of 50% C and 50% Ta", "family": "dipole layers between amorphous silica and largely crystalline hafnia", "design": {"dopant": "Ta", "codopant": "C", "share": 50}, "added_cations_1e14_per_cm2": {"C": 3.63, "Ta": 3.63}, "method": "Learned potentials made this structure. NEP89 quenched the two films, and PET-MAD relaxed them, and then, with every mass set to 25 u, melted the middle of the stack at 5000 K, held it at 3200 K for 4.5 ps, cooled it to 1400 K in 9 ps and then to 100 K, and relaxed it. r²SCAN at 500 eV (PAW, Γ point, dipole correction) then relaxed it for up to 12 steps, towards 0.12 eV/Å. Atoms tagged 0 stayed where the potentials put them, and those tagged 2 moved as one body. The undoped stacks' and crystalline oxides' values were calculated beforehand in the DFT code, with the same PAW files. A threshold shift is the vacuum step of a blank, which is the same stack with a layer of HfO₂, less this stack's. In trials with C alone, no chain of bonds joined the silica to the hafnia in 12 of 16 cells. The shift of such a cell is that of two separate faces with the oxide between them, and not of a bonded gate stack. About half of the carbon was free CO₂.", "check_against_measurements": "This method missed its check: for six elements, differences between mean shifts were 0.32 V off, where 0.25 was allowed and predicting no change gives 0.44. That supports a large change's direction, and not its size. The other quantities are unchecked.", "limits": "There is no silicon channel, gate metal or fixed charge, and the layer was put at the interface by hand. The potentials have no explicit long-range electrostatics. PET-MAD's energies favour large dipoles more than r²SCAN's do, so it probably exaggerates differences between layers. The slab's free faces can set its gap. The melt's height is fixed by an assumed volume for each oxide, which the added thickness mostly repeats.", "note": "This is one small glass. Its step scatters from glass to glass by 0.6 to 1.2 V, depending on the layer, so only the mean of many is a prediction. A state's shares are as the DFT code divides it among the atoms, and another division would give other shares.", "zero_of_the_shifts": "The blank only adds HfO₂ to HfO₂, which should shift nothing, yet its vacuum step lies 0.26 ± 0.05 V from that of the stack with no layer, for an unknown cause. So the zero of these shifts is unsure by about that much, and those from the blank were mostly more negative than the measured ones.", "threshold_shift_of_all_cells_V": {"mean": -0.28, "standard_error": 0.088, "cells": 122, "mean_from_the_stack_with_no_layer": -0.017}, "r2SCAN": {"vacuum_step_hafnia_less_silica_eV": -1.421, "slab_gap_eV": 3.734, "highest_filled_state_shares": {"Si": 0.0, "O": 0.95, "Hf": 0.05, "Ta": 0.0, "C": 0.0}, "lowest_empty_state_shares": {"Si": 0.01, "O": 0.37, "Hf": 0.06, "Ta": 0.56, "C": 0.0}, "threshold_shift_V": -0.601, "largest_force_left_eV_per_angstrom": 0.071, "dopants": {"C": {"effective_coordination_number": 2.4, "oxygen_bond_angstrom": 1.216, "share_of_its_oxygens_on_Si": 0.0, "share_of_its_oxygens_on_Hf": 0.1}, "Ta": {"effective_coordination_number": 4.28, "oxygen_bond_angstrom": 1.888, "share_of_its_oxygens_on_Si": 0.18, "share_of_its_oxygens_on_Hf": 0.41}}, "Si_O_Si_bridges": 46, "oxygens_on_one_Si": 4, "O_O_bonds": 0}, "structure_from_the_learned_potentials": {"cell_angstrom": [10.5, 10.5, 30.0], "elements": "Si O Si O Si O Si Si O O O Si O Si O O O Si O O O O Si O Si O O O O Si O O O O O O Si Si Si Si Si O O O O O Si O O O O O O O O O Si O O O Si Si O O O Si O Si O O Si Si O O Hf Hf O O Hf O Hf O O O O Hf Hf O Hf O Hf O O Hf O O O O O Hf O Hf O O O O Hf O O O O Hf O O Hf O O Hf Hf O O Hf O Hf Hf O Hf O O O Hf O O O Hf O O O O O O Hf Hf O O O O Ta O C O Ta O O O O O C Ta O O O C C Ta O O O O O", "tags": "01010000111111011111110110011001001011101000011110000010000101001101001012122112212112211222111221112121111122121111221112221212122122122212122211111111111111111111111111", "positions_angstrom": [[3.743, 9.258, 7.318], [5.411, 3.076, 10.94], [0.996, 9.025, 6.476], [3.14, 1.788, 10.54], [5.669, 6.847, 7.484], [3.729, 0.395, 7.531], [1.188, 6.043, 6.157], [9.689, 3.949, 5.925], [8.482, 9.012, 12.66], [2.068, 8.002, 13.37], [9.723, 3.86, 12.856], [8.683, 1.284, 9.47], [1.714, 7.156, 10.023], [1.901, 5.521, 10.423], [6.398, 7.084, 8.909], [5.14, 7.167, 16.463], [1.176, 2.964, 18.811], [8.326, 4.482, 13.497], [0.499, 4.788, 9.943], [9.134, 0.185, 10.641], [8.284, 6.14, 13.414], [0.944, 1.869, 11.823], [3.985, 4.706, 6.278], [9.266, 1.25, 13.096], [2.111, 0.792, 11.299], [5.349, 4.508, 5.352], [6.988, 3.467, 7.186], [8.23, 2.585, 10.411], [2.782, 0.065, 12.607], [10.188, 5.199, 8.591], [9.614, 4.097, 7.552], [0.385, 9.872, 12.755], [8.946, 6.193, 8.875], [3.477, 3.138, 6.516], [1.976, 5.65, 12.045], [4.702, 2.614, 8.598], [6.981, 3.528, 10.956], [8.732, 7.386, 12.421], [4.054, 3.043, 10.038], [4.295, 1.884, 7.214], [10.446, 2.4, 13.014], [2.595, 9.152, 6.168], [4.532, 5.652, 7.528], [8.241, 4.316, 5.22], [0.747, 9.041, 8.087], [3.145, 4.458, 10.041], [1.168, 6.717, 12.969], [7.892, 7.174, 11.054], [10.318, 7.139, 12.196], [8.18, 1.117, 6.182], [0.695, 7.567, 5.809], [9.844, 1.242, 8.191], [0.072, 10.287, 5.988], [0.232, 5.026, 5.339], [1.666, 10.017, 10.33], [2.716, 5.594, 5.753], [6.854, 4.629, 6.034], [5.634, 1.477, 6.401], [7.288, 1.22, 8.592], [7.182, 3.886, 12.522], [9.772, 1.103, 6.54], [9.399, 10.32, 12.265], [5.046, 8.304, 6.981], [3.22, 8.6, 8.711], [7.041, 4.865, 10.066], [7.577, 6.333, 9.727], [6.85, 6.189, 6.544], [1.754, 8.684, 9.361], [0.929, 5.877, 7.768], [10.278, 2.436, 5.741], [1.799, 9.613, 13.534], [7.044, 1.832, 7.096], [10.08, 8.256, 14.828], [2.943, 3.066, 22.767], [5.05, 1.224, 18.867], [1.694, 6.558, 24.354], [5.797, 4.812, 24.778], [9.395, 10.043, 19.138], [2.862, 9.986, 20.625], [0.548, 4.808, 24.78], [1.695, 3.06, 24.354], [5.415, 1.692, 14.035], [8.192, 3.059, 22.768], [3.86, 3.411, 14.116], [9.755, 6.479, 19.217], [9.606, 8.308, 23.25], [6.944, 3.06, 24.354], [1.467, 4.422, 20.903], [2.581, 2.828, 20.525], [0.55, 8.308, 24.774], [4.357, 8.312, 23.249], [5.471, 10.062, 22.964], [7.592, 7.691, 18.589], [5.639, 4.175, 18.927], [6.955, 5.132, 17.44], [0.549, 1.31, 24.777], [8.191, 6.563, 22.767], [3.946, 3.094, 18.993], [1.292, 0.172, 17.739], [5.13, 6.702, 20.714], [2.99, 4.813, 24.726], [8.291, 6.633, 20.628], [0.22, 6.556, 22.964], [8.983, 1.331, 20.957], [6.799, 5.357, 20.2], [1.575, 8.642, 20.016], [7.937, 9.884, 20.607], [3.778, 10.078, 18.819], [0.222, 3.06, 22.964], [2.941, 10.059, 22.766], [9.335, 1.691, 17.111], [9.607, 4.808, 23.251], [4.1, 1.25, 20.94], [9.41, 8.343, 21.035], [8.227, 3.274, 16.923], [9.019, 3.487, 18.944], [8.241, 1.314, 24.725], [1.693, 10.058, 24.351], [10.482, 1.309, 18.691], [6.545, 0.091, 19.481], [2.715, 5.037, 16.233], [9.607, 1.311, 23.25], [5.799, 1.31, 24.779], [6.943, 6.561, 24.353], [8.101, 3.105, 20.712], [2.991, 8.31, 24.724], [0.297, 4.699, 19.41], [2.991, 1.312, 24.719], [6.797, 8.013, 20.963], [8.238, 4.811, 24.722], [4.357, 4.811, 23.251], [1.723, 5.987, 18.576], [8.242, 8.311, 24.726], [8.191, 10.062, 22.768], [10.479, 8.356, 19.056], [5.47, 3.061, 22.965], [2.942, 6.561, 22.767], [5.8, 8.313, 24.777], [6.283, 2.729, 20.182], [0.218, 10.059, 22.964], [9.299, 4.8, 21.135], [4.359, 1.31, 23.248], [6.945, 10.06, 24.355], [5.47, 6.562, 22.963], [8.886, 6.927, 16.156], [4.564, 9.264, 15.768], [2.716, 8.158, 17.214], [3.127, 6.42, 17.529], [0.863, 2.748, 14.386], [5.53, 8.989, 11.877], [2.068, 10.078, 15.071], [1.117, 4.352, 15.407], [4.001, 1.12, 16.958], [4.414, 4.898, 21.137], [1.503, 1.073, 20.468], [6.68, 8.572, 15.883], [4.59, 6.118, 18.755], [9.871, 7.873, 15.952], [2.883, 10.173, 16.845], [6.39, 2.67, 17.665], [0.824, 5.816, 14.322], [10.471, 8.226, 17.019], [4.64, 2.545, 14.071], [5.403, 8.398, 15.996], [7.229, 6.943, 17.018], [4.129, 8.351, 21.151], [5.343, 8.153, 12.661], [8.132, 3.945, 15.013], [10.342, 4.38, 16.674], [5.71, 9.819, 11.089]]}, "structure_after_r2SCAN": {"cell_angstrom": [10.5, 10.5, 30.0], "elements": "Si O Si O Si O Si Si O O O Si O Si O O O Si O O O O Si O Si O O O O Si O O O O O O Si Si Si Si Si O O O O O Si O O O O O O O O O Si O O O Si Si O O O Si O Si O O Si Si O O Hf Hf O O Hf O Hf O O O O Hf Hf O Hf O Hf O O Hf O O O O O Hf O Hf O O O O Hf O O O O Hf O O Hf O O Hf Hf O O Hf O Hf Hf O Hf O O O Hf O O O Hf O O O O O O Hf Hf O O O O Ta O C O Ta O O O O O C Ta O O O C C Ta O O O O O", "tags": "01010000111111011111110110011001001011101000011110000010000101001101001012122112212112211222111221112121111122121111221112221212122122122212122211111111111111111111111111", "positions_angstrom": [[3.743, 9.258, 7.318], [5.395, 3.047, 10.92], [0.996, 9.025, 6.476], [3.111, 1.799, 10.478], [5.669, 6.847, 7.484], [3.729, 0.395, 7.531], [1.188, 6.043, 6.157], [9.689, 3.949, 5.925], [8.432, 8.992, 12.572], [2.034, 7.954, 13.223], [9.717, 3.84, 12.715], [8.683, 1.28, 9.444], [1.718, 7.137, 10.003], [1.904, 5.5, 10.387], [6.398, 7.084, 8.909], [5.057, 6.986, 16.171], [1.095, 2.78, 18.471], [8.329, 4.464, 13.369], [0.501, 4.762, 9.926], [9.096, 0.144, 10.566], [8.272, 6.11, 13.354], [0.883, 1.837, 11.685], [3.985, 4.706, 6.278], [9.222, 1.213, 12.997], [2.078, 0.793, 11.197], [5.349, 4.508, 5.352], [6.988, 3.467, 7.186], [8.242, 2.575, 10.388], [2.761, 0.036, 12.476], [10.188, 5.199, 8.591], [9.614, 4.097, 7.552], [0.347, 9.832, 12.604], [8.946, 6.193, 8.875], [3.477, 3.138, 6.516], [1.953, 5.591, 12.008], [4.702, 2.614, 8.598], [6.961, 3.503, 10.88], [8.706, 7.368, 12.377], [4.044, 3.045, 10.019], [4.295, 1.884, 7.214], [10.395, 2.358, 12.878], [2.595, 9.152, 6.168], [4.532, 5.652, 7.528], [8.241, 4.316, 5.22], [0.747, 9.041, 8.087], [3.154, 4.464, 9.997], [1.11, 6.671, 12.881], [7.834, 7.116, 11.042], [10.278, 7.09, 12.077], [8.18, 1.117, 6.182], [0.695, 7.567, 5.809], [9.844, 1.242, 8.191], [0.072, 10.287, 5.988], [0.232, 5.026, 5.339], [1.634, 10.02, 10.251], [2.716, 5.594, 5.753], [6.854, 4.629, 6.034], [5.634, 1.477, 6.401], [7.288, 1.22, 8.592], [7.159, 3.897, 12.43], [9.772, 1.103, 6.54], [9.35, 10.286, 12.174], [5.046, 8.304, 6.981], [3.22, 8.6, 8.711], [7.016, 4.816, 9.956], [7.56, 6.299, 9.703], [6.85, 6.189, 6.544], [1.749, 8.662, 9.343], [0.929, 5.877, 7.768], [10.278, 2.436, 5.741], [1.762, 9.56, 13.35], [7.044, 1.832, 7.096], [9.942, 8.176, 14.584], [2.711, 2.858, 22.44], [4.953, 1.042, 18.569], [1.462, 6.35, 24.027], [5.566, 4.604, 24.451], [9.309, 9.887, 18.84], [2.7, 9.81, 20.307], [0.316, 4.601, 24.453], [1.463, 2.852, 24.027], [5.658, 1.256, 13.842], [7.961, 2.851, 22.441], [3.916, 2.789, 13.88], [9.596, 6.269, 18.902], [9.374, 8.1, 22.923], [6.713, 2.852, 24.027], [1.31, 4.256, 20.541], [2.444, 2.67, 20.19], [0.318, 8.101, 24.447], [4.125, 8.104, 22.922], [5.24, 9.854, 22.637], [7.481, 7.548, 18.263], [5.489, 3.993, 18.601], [6.86, 4.959, 17.159], [0.318, 1.102, 24.45], [7.96, 6.355, 22.44], [3.816, 2.901, 18.647], [1.27, 0.074, 17.424], [4.952, 6.507, 20.416], [2.759, 4.606, 24.399], [8.115, 6.411, 20.303], [-0.012, 6.349, 22.637], [8.774, 1.108, 20.7], [6.623, 5.152, 19.888], [1.435, 8.46, 19.67], [7.807, 9.691, 20.276], [3.683, 9.887, 18.533], [-0.009, 2.852, 22.637], [2.709, 9.852, 22.439], [9.262, 1.493, 16.748], [9.375, 4.6, 22.924], [3.941, 1.067, 20.633], [9.23, 8.133, 20.702], [8.129, 3.051, 16.685], [8.922, 3.216, 18.651], [8.01, 1.106, 24.398], [1.462, 9.851, 24.024], [10.407, 1.128, 18.343], [6.456, -0.096, 19.12], [2.707, 4.841, 15.929], [9.376, 1.103, 22.923], [5.567, 1.102, 24.452], [6.711, 6.353, 24.026], [7.939, 2.888, 20.401], [2.76, 8.102, 24.397], [0.171, 4.514, 19.028], [2.759, 1.104, 24.392], [6.617, 7.8, 20.624], [8.007, 4.604, 24.395], [4.125, 4.604, 22.924], [1.614, 5.829, 18.222], [8.01, 8.103, 24.399], [7.959, 9.854, 22.442], [10.313, 8.152, 18.783], [5.239, 2.853, 22.638], [2.71, 6.353, 22.44], [5.568, 8.105, 24.45], [6.12, 2.541, 19.858], [-0.014, 9.851, 22.637], [9.114, 4.588, 20.808], [4.127, 1.102, 22.921], [6.713, 9.853, 24.028], [5.239, 6.354, 22.636], [8.866, 6.769, 15.936], [4.521, 9.077, 15.421], [2.647, 8.001, 16.871], [3.045, 6.265, 17.207], [0.816, 2.656, 14.24], [5.514, 9.216, 11.753], [1.987, 10.015, 14.873], [1.028, 4.264, 15.237], [4.035, 0.919, 16.652], [4.222, 4.674, 20.799], [1.351, 0.901, 20.145], [6.615, 8.298, 15.451], [4.463, 5.943, 18.451], [9.785, 7.753, 15.708], [2.856, 10.004, 16.589], [6.295, 2.482, 17.369], [0.73, 5.799, 14.237], [10.427, 8.113, 16.75], [4.785, 2.017, 13.864], [5.338, 8.189, 15.633], [7.157, 6.75, 16.704], [3.932, 8.145, 20.823], [5.266, 8.341, 12.477], [8.153, 3.879, 14.854], [10.316, 4.288, 16.573], [5.755, 10.085, 11.021]]}, "run_times": ["melt and quench of 2 cells with the learned potential PET-MAD, 64 runs (170 atoms): 2,721 to 7,234 s each on 4 vCPUs (AMD EPYC, Intel Xeon).", "r²SCAN relaxation, 125 runs (170 atoms): 143 to 1,451 s each on 16 vCPUs (AMD EPYC, Intel Xeon).", "HSE06 single point, 4 runs (170 atoms): 526 to 774 s each on 16 vCPUs (AMD EPYC, Intel Xeon)."]}